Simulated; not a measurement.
{"formula": "Cd3(TeO3)2Cl2", "space_group": "C2/m", "property": "spin–orbit splittings at the band edges", "method": {"name": "r²SCAN with spin–orbit coupling", "program": "dft", "known_error": "In our tests on 11 semiconductors with no atom heavier than tellurium, r²SCAN's split-off energies were typically 5% under the measured ones (in Carrier and Wei, arXiv:cond-mat/0403409), while its gaps are usually too narrow, and its spin splittings have had only one test against measurement (Sakano et al., arXiv:1205.3005)."}, "notes": ["The bands, and so the gap, were made self-consistent with spin–orbit coupling, with no atom moved.", "The crystal has an inversion, which with time reversal keeps every level twofold, so no band's spins are split.", "Coordinates of k are in the reciprocal axes of the conventional cell.", "The remaining notes are on the crystal's structure and ground state.", "The gap in r²SCAN+rVV10 is typically 20 to 30% too narrow, by our tests."], "caution": "The crystal's structure or ground state is in some doubt; see the notes after the results.", "values": {"r²SCAN_gap_without_the_coupling_eV": 3.14, "r²SCAN_gap_with_the_coupling_eV": 3.13, "valence_top_at": "near k = (0, 0.42, 0)", "conduction_bottom_at": "near k = (0.15, 0.01, −0.17)", "valence_spin_splitting_meV": 0, "valence_spin_splitting_coefficient_α_eV_Å": 0, "conduction_spin_splitting_meV": 0, "conduction_spin_splitting_coefficient_α_eV_Å": 0}, "structure": {"cell": {"a": 10.183, "b": 6.916, "c": 7.638, "beta": 116.83}, "sites": [["Cd", "2a", 0, 0, 0], ["Cd", "4i", 0.4677, 0, 0.2176], ["Te", "4i", 0.1522, 0, 0.7151], ["Cl", "4i", 0.2983, 0, 0.3947], ["O", "4i", 0.3525, 0, 0.8794], ["O", "8j", 0.0825, 0.1866, 0.8322]], "relaxed_in": "r²SCAN+rVV10", "starting_structure": "a calculated one, made by putting other elements into a structure from the Materials Project or the Crystallography Open Database and relaxing it with the learned potential PET-OMat"}, "ground_state": {"method": "r²SCAN+rVV10", "program": "dft", "energy_above_hull_meV_per_atom": 52, "magnetic_order": "none"}, "notes_on_the_results": {"notes": ["Without the coupling, neither edge is a threefold level that lies clear of the other bands, so no split-off energy is given.", "The remaining notes are on the crystal's structure and ground state.", "The crystal's relaxation moved far from the starting structure.", "The crystal's strongest bonds, judged by their lengths, formed layers before its relaxation, and now form a three-dimensional network."]}, "run_times": {"this_property": ["r²SCAN single point, 2 runs (13 atoms): 15 s (45 k-points) and 19 s (160 k-points) on 4 vCPUs (Intel Xeon).", "r²SCAN single point with band energies (13 atoms, 45 k-points, bands at 94 k-points): 10 s on 16 vCPUs (Intel Xeon).", "r²SCAN single point with band energies, 3 runs (13 atoms, 45 k-points): from 11 s (bands at 10 k-points) to 15 s (bands at 15 k-points) on 4 vCPUs (Intel Xeon), summing to 37 s.", "r²SCAN+SOC single point with band energies (13 atoms, 45 k-points, with a search for the band edges over many further k-points): 42 s on 16 vCPUs (Intel Xeon).", "Together these used 19 vCPU-minutes."]}}